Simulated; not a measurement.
{"material": "amorphous In₅₈Ga₃₀Sn₁₂ oxide", "nominal_atomic_percent": {"Ga": 11.72, "In": 22.66, "O": 60.94, "Sn": 4.69}, "how_its_cells_were_made": "The learned potential PET-MAD-S 1.6 cooled 6 melts of about 99 atoms (starting temperature 3500 to 3800 K) at 78 to 84 K/ps, with its pressure corrected to DFT's, to 45% of their starting temperature, and then to 300 K in a few ps. VASP, in r²SCAN+rVV10 without spin, then relaxed each glass's atoms and volume at 0 K. Springs kept the hot anions from pairing. So fast a quench leaves more disorder than a real glass has, and the composition may really crystallise or unmix.", "cell": "Number 4 of 6. One cell's values scatter about the glass's.", "atoms_in_the_cell": {"Ga": 11, "In": 23, "O": 61, "Sn": 5}, "structure": {"method": "A learned potential's quench, last relaxed in r²SCAN+rVV10 by our DFT code.", "cubic_cell_side_angstrom": 10.894, "positions_angstrom": {"Ga": [[2.96, 9.87, 6.96], [7.32, 4.86, 0.62], [1.89, 1.92, 1.82], [5.18, 3.81, 6.65], [0.28, 8.85, 8.85], [8.06, 10.31, 9.11], [2.71, 7.57, 10.45], [1.11, 3.02, 10.12], [2.5, 1.4, 4.81], [1.18, 3.34, 6.85], [7.9, 7.24, 8.63]], "In": [[3.83, 10.39, 2.74], [0.34, 9.45, 5.29], [2.62, 6.39, 7.19], [8.16, 10.54, 5.9], [5.86, 2.01, 0.73], [5.94, 1.79, 4.48], [2.88, 0.01, 10.38], [8.56, 7.38, 5.5], [2.27, 7.18, 3.06], [9.12, 1.62, 1.0], [5.42, 5.41, 9.22], [10.68, 5.73, 8.92], [5.87, 9.52, 0.19], [7.61, 4.14, 3.45], [5.63, 7.14, 3.03], [10.06, 2.04, 4.21], [0.65, 9.42, 1.47], [8.7, 7.56, 0.54], [10.28, 1.01, 7.97], [0.19, 5.57, 4.86], [3.39, 4.33, 4.1], [7.7, 2.59, 9.04], [3.59, 4.69, 0.9]], "O": [[2.34, 5.96, 5.04], [10.16, 0.52, 5.82], [0.78, 5.43, 2.88], [6.84, 8.52, 1.88], [6.79, 5.6, 2.25], [7.34, 5.99, 10.06], [9.33, 2.94, 7.83], [9.14, 5.68, 1.13], [9.53, 9.1, 1.55], [2.1, 0.05, 1.67], [4.05, 1.16, 3.87], [4.69, 0.28, 0.95], [9.55, 0.59, 2.77], [5.35, 4.1, 4.83], [10.64, 3.62, 5.62], [5.75, 2.0, 9.43], [4.07, 4.88, 7.66], [9.85, 7.52, 9.48], [10.35, 4.08, 10.09], [1.16, 9.36, 7.29], [4.04, 8.47, 3.21], [0.95, 9.89, 10.25], [3.43, 0.15, 8.32], [8.0, 2.74, 5.08], [3.95, 6.24, 10.42], [3.91, 5.86, 2.67], [6.94, 10.85, 4.21], [8.72, 5.39, 4.83], [7.84, 3.11, 0.22], [3.66, 8.1, 6.79], [0.26, 2.4, 0.92], [10.65, 7.39, 5.72], [9.47, 3.43, 2.62], [6.4, 7.35, 4.97], [1.04, 5.07, 7.42], [6.79, 4.09, 7.6], [8.91, 5.95, 7.52], [2.6, 3.01, 5.73], [1.18, 1.83, 3.61], [1.59, 7.24, 8.96], [6.15, 10.2, 9.16], [3.11, 3.24, 2.33], [1.06, 2.24, 8.33], [3.84, 9.02, 10.58], [5.13, 10.17, 6.42], [2.26, 10.6, 5.4], [9.68, 9.93, 8.22], [6.45, 2.6, 2.64], [9.0, 0.98, 9.83], [1.66, 7.6, 1.06], [5.48, 4.14, 0.15], [2.59, 2.05, 10.77], [5.15, 1.99, 6.47], [7.68, 8.64, 10.01], [7.54, 0.72, 7.57], [7.39, 0.23, 1.07], [8.99, 9.18, 4.43], [1.07, 8.83, 3.46], [6.09, 7.02, 8.06], [1.62, 4.64, 0.2], [7.71, 8.66, 6.98]], "Sn": [[8.11, 10.05, 2.7], [5.38, 0.65, 7.94], [10.75, 4.51, 1.33], [8.57, 4.16, 6.49], [5.67, 8.28, 6.6]]}}, "density": {"method": "The volume that VASP's r²SCAN+rVV10 gave after the learned potential's quench.", "known_error": "It was 4% from the measured density (root mean square) in 45 oxide glasses and dense films.", "g_per_cm3": 6.39}, "thermal_conductivity": {"method": "Calculated by the harmonic theory of Allen and Feldman, in r²SCAN+rVV10 without spin, by our plane-wave PAW DFT code. That relaxed the cell's atoms again at its volume, to 0.003 eV/Å, and found its force constants by perturbation theory, at 500 eV and Γ. They were interpolated to 4×4×4 wavevectors, with the long-ranged forces of the Born charges. A mode's diffusivity sums its couplings to the others by the heat flux, and we gave that sum's delta function a Gaussian's standard deviation of 1 meV, which is four spacings of the lower half of the modes. The modes have Bose–Einstein statistics, and the structure is frozen at every temperature. Anharmonicity, the long free paths of sound waves, any electrons' heat and a film's interfaces are left out.", "known_error": "It usually reads low, and it failed its check on films. For about 55 bulk oxide glasses at room temperature, it gave a median 0.8 of the measured value, and 0.65 to 1.1 for eight in ten. About a quarter of those were measured as diffusivities, which we multiplied by our own heat capacities. For 19 oxide and nitride films the median was 0.8 too, but that range was 0.5 to 1.6, and it predicted the changes between one laboratory's films no better than assuming none. In–Zn and In–Ga–Zn oxides read 0.45 to 0.75, and no oxide of Hf or Zr could be checked. Other temperatures are nearly unchecked, and the cold values can be much lower still, as Si₃N₄'s was at 100 K.", "at_300_k_w_per_m_k": 0.779, "along_x_y_and_z_at_300_k_w_per_m_k": [0.771, 0.781, 0.786], "by_temperature_w_per_m_k": {"100 K": 0.446, "150 K": 0.581, "200 K": 0.673, "250 K": 0.736, "300 K": 0.779, "400 K": 0.832, "500 K": 0.861, "600 K": 0.878}}, "dielectric_response": {"method": "Perturbation theory in r²SCAN+rVV10 by our DFT code, on a shifted 2×2×2 mesh, with the ions' part from the harmonic modes at Γ. One soft mode can dominate that part in a cell.", "known_error": "These weren't themselves checked against measurements. In 356 oxide cells both constants were a median 2% above those of a method in VASP, whose static constant erred by about 25% against measured oxides. That one was 1.6 to 1.8 times too high for five of nine films with much La or Zr, and only 0.4 to 0.6 of the four highest measured constants, those of Nb₂O₅, SrTa₂O₆, LaLuO₃ and a bismuth borate.", "electronic_dielectric_constant": 4.2, "static_dielectric_constant": 14.5, "mean_born_charges_e": {"Ga": 3.0, "In": 3.27, "O": -2.09, "Sn": 3.93}}, "run_times": ["r²SCAN+rVV10 relaxation, perturbation theory with a field and Allen–Feldman sums in our DFT code (100 atoms): 639 s on 16 vCPUs (AMD EPYC)."]}